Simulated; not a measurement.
{"formula": "Fr2Mn3S4", "space_group": "Ibam", "property": "magnetic ordering temperature, exchange couplings and magnons", "method": {"name": "r²SCAN linear response, with a classical Monte Carlo", "program": "The DFT code and UppASD 6.0.2"}, "notes": ["These values belong to the calculated collinear order, which may well not be the real one, and another order would have others.", "The spins are turned slightly, with all the electrons free to relax, and the energy is mapped on E = −Σ J e·e over pairs of unit vectors, so a positive J favours parallel spins.", "The model leaves out anisotropy, which can hold a collinear order against a small gain.", "The Curie–Weiss temperature is much rougher than an ordering temperature, and can have the wrong sign where couplings compete.", "A coupling's neighbours are the number of such pairs that an atom of its first site has, on average.", "With the same couplings, quantum spins S would have mean-field and Curie–Weiss temperatures (S + 1)/S times as large as these classical ones.", "An element's sites are numbered as they come in the structure.", "The values leave out spin–orbit coupling.", "The remaining notes are on the crystal's structure and ground state.", "Nearly all the compounds of Fr from which the hull is built are copies of like elements' compounds, so a missing competing phase is likelier than usual.", "Without a U, the gap in r²SCAN+rVV10 of a compound with moments on an open d shell can be several times too narrow.", "r²SCAN+rVV10 can choose the wrong magnetic order, or give one to a crystal that really has none."], "caution": "Some of these results are doubtful; see the notes after them.", "values": {"neel_temperature_K": 163, "mean_field_temperature_K": 989, "curie_weiss_temperature_K": -1520, "model_keeps_the_order": false, "magnon_bandwidth_meV": null, "mean_spins_with_what_they_induce_μB": {"Mn1": 4.82, "Mn2": 4.71}, "chief_couplings": [{"pair": "Mn2–Mn2", "distance_Å": 2.93, "neighbours": 2, "spins": "opposed", "J_meV": -122.9}, {"pair": "Mn2–Mn2", "distance_Å": 7.15, "neighbours": 2, "spins": "opposed", "J_meV": -0.7}, {"pair": "Mn1–Mn2", "distance_Å": 3.0, "neighbours": 2, "spins": "opposed", "J_meV": -107.7}, {"pair": "Mn1–Mn2", "distance_Å": 4.0, "neighbours": 4, "spins": "parallel", "J_meV": -30.2}]}, "structure": {"cell": {"a": 5.844, "b": 11.468, "c": 14.295}, "sites": [["Fr", "8j", 0.2356, 0.3792, 0], ["Mn", "4a", 0, 0, 0.25], ["Mn", "8g", 0, 0.2619, 0.25], ["S", "16k", 0.2264, 0.1329, 0.157]], "relaxed_in": "r²SCAN+rVV10", "starting_structure": "a guess, made by putting other elements into another crystal's structure, with its cell estimated from like compounds, by learned potentials and a fit to DFT's volumes"}, "ground_state": {"method": "r²SCAN+rVV10", "program": "dft", "energy_above_hull_meV_per_atom": 0, "magnetic_order": "antiferromagnetic"}, "notes_on_the_results": {"notes": ["In this calculation it is an insulator.", "All of one atom's couplings add up to: Mn1 +94.3, Mn2 +285 meV. In such a sum each counts as positive where it favours this order. The model fades them out between 7 and 14 Å, and each sum is of the faded ones, though the chief couplings are given whole. In the model, parallel spins lie 308 meV per spin above this order, with the structure held.", "Cooled in UppASD, the model ends in a spiral or canted state, 0.84 meV per spin below this order. That gain is 0.8% of the cooled state's energy. In that state the Mn1–Mn2 pairs at 3.00 Å that are opposed in this order have a mean cosine of −0.90, and the Mn1–Mn2 pairs at 4.00 Å that are parallel in this order have a mean cosine of +0.69.", "In a classical Monte Carlo (UppASD) the cooled state orders at 163 K, against 989 K in mean field. That state isn't the collinear order that was calculated, but is nearly level with it and has no net moment either, so its temperatures are taken for the crystal's. In one direction its order has next to no stiffness, since its layers or chains are hardly coupled or since couplings cancel, and a lone layer or chain of such spins never quite orders. So the Monte Carlo's figure is only an estimate: the temperature at which the order spreads across the finite sample that was simulated, or across one of its layers. Whether and where the real crystal orders would depend on its anisotropy and on quantum fluctuations, which are left out.", "The response is on a k-mesh of 45 points, with a smearing of 0.05 eV.", "For Cr, Mn, Fe and Ni, r²SCAN's couplings are usually too strong (judging by Alaei et al., arXiv:2504.15764). Classical spins order too low, which partly hides that in the temperature."]}, "run_times": {"this_property": ["r²SCAN single point (18 atoms, 45 k-points, spin-polarised, light settings): 2.1 min on 4 vCPUs (Intel Xeon).", "r²SCAN single point with exchange couplings (18 atoms, 45 k-points, spin-polarised): 5.2 min on 16 vCPUs (Intel Xeon).", "UppASD, classical Heisenberg Monte Carlo temperature scan with the model's ground state (6 spins and 388 couplings per cell, supercells of some thousands of spins): 1.7 min on 2 vCPUs (AMD EPYC).", "Together these used 95 vCPU-minutes."]}}